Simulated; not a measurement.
{"formula": "CaPt2Zn5", "space_group": "Immm", "property": "orbital make-up of the electronic states", "method": {"name": "r²SCAN, with Löwdin's projections of the states", "program": "our DFT code", "known_error": "In our tests on 61 crystals, our DFT code and VASP agreed within 0.05 eV on a centre and 1 point on a share nine times in ten, but another choice of orbitals often changes a share by 10 to 60% of itself, and typically moves a centre by 0.1 eV, or by 0.3 for an early metal's d and 0.7 for a metal's p."}, "notes": ["Our DFT code projects the states on free atoms' orbitals, made orthogonal by Löwdin's method, and our own script averages over energy, so counts and shares are approximate.", "A shell's centre is the mean energy of the middle 80% of its filled states, over all its element's atoms, and its marks are the means around their 10% and 90% points. Its count includes its share of the bonds, so a formally empty shell has one too.", "In our tests against measurement (in arXiv:1505.05245 and arXiv:2007.11150), r²SCAN put the d states of Zn and Cd 1.6 to 3.2 eV too high.", "Energies are from the Fermi level, and states are counted down to −12 eV, or −17 for Zn 3d. A shell may have gaps between its marks, so its centre is a mean and needn't be a level. Weight in a distant band can pull a mark far out, and the centre too.", "Densities of states are of both spins, and are converged to about 5%, except beside narrow peaks and in dips. Those at the Fermi level are averaged over about 0.1 eV, so beside a steep edge they take in its tail.", "The empty d shell of Ca is projected on for the shares, and not for the counts.", "The d shell of Ca is wide enough to take in part of the neighbours' states, so its weight at the Fermi level can be too high.", "These states are calculated without spin–orbit coupling, which would split Pt 5d."], "caution": "Some of these results are doubtful; see the notes after them.", "structure": {"cell": {"a": 3.893, "b": 7.413, "c": 9.779}, "sites": [["Ca", "2a", 0, 0, 0], ["Pt", "4j", 0.5, 0, 0.2456], ["Zn", "2d", 0.5, 0, 0.5], ["Zn", "8l", 0, 0.1869, 0.3534]], "relaxed_in": "r²SCAN", "starting_structure": "a calculated one from the Alexandria database"}, "values": {"filled_shells": {"Pt 5d": {"electrons_per_atom": 9.5, "centre_eV": -3.4, "lower_mark_eV": -5.5, "upper_mark_eV": -2.1}, "Zn 3d": {"electrons_per_atom": 10.0, "centre_eV": -7.4, "lower_mark_eV": -7.9, "upper_mark_eV": -6.8}}, "states_at_the_fermi_level_per_eV_per_atom": 0.37, "mean_states_per_eV_per_atom_in_ranges_from_the_fermi_level": {"−1.5 to 0 eV": 0.32, "−0.3 to 0 eV": 0.38, "0 to 0.3 eV": 0.36, "0 to 1.5 eV": 0.37}, "shares_at_the_fermi_level_percent": {"Ca 3d": 16, "Pt 5d": 13, "Zn 3d": 1, "the rest": 70}, "states_at_the_fermi_level_per_eV_per_atom_of_its_element": {"Ca 3d": 0.46, "Pt 5d": 0.19, "Zn 3d": 0.008}}, "ground_state": {"method": "r²SCAN", "program": "our DFT code", "energy_above_hull_meV_per_atom": 77, "magnetic_order": "none"}, "notes_on_the_results": {"notes": ["Within 1.5 eV of the Fermi level the density of states, per eV and atom and averaged over about 0.1 eV, is highest (0.39) at +1.00 eV. Within 1.5 eV of the Fermi level it is lowest (0.28) at the upper end of that range.", "The rest of the states lies in shells that aren't named, such as most elements' outer s, or in no orbital, as between the atoms. At the Fermi level it is so large that the named shells are a poor description. Most metals' empty p shells aren't projected on, so their neighbours' counts and shares take in part of that weight."]}, "run_times": {"this_property": ["Our DFT code, r²SCAN single point with density of states, 2 runs (8 atoms, 10×10×10 k-mesh, 19×19×19 k-mesh for the density of states): 46 to 54 s each on 16 vCPUs (AMD EPYC).", "Of these, the runs added for the analysis of the shells (methods run: r²SCAN) used 14 vCPU-minutes.", "Of these, the runs added for the analysis of the Fermi level (methods run: r²SCAN) used 12 vCPU-minutes.", "A calculation may also rest on runs that weren't added for it."]}}